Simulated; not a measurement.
{"formula": "CsMnZr6I14", "space_group": "Cmce", "property": "magnetic ground state among collinear orders", "method": {"name": "r²SCAN+rVV10", "program": "dft", "known_error": "On insulators without a U in our tests, it told rightly whether a magnet has a net moment or is an antiferromagnet in 124 of 135, missed measured ordered moments by 0.4 μB on average, and gave an order to 9 of 22 that really have none. Its competing phases and elements may have used any of our builds. Put on one zero, their energies agreed within 0.13 meV per atom in nine of ten, but about one magnetic run in fifty ended in another state."}, "notes": ["The values leave out spin–orbit coupling.", "The gap of a halide in r²SCAN+rVV10 is typically 25 to 35% too narrow, by our tests."], "structure": {"cell": {"a": 16.135, "b": 14.437, "c": 13.162}, "sites": [["Cs", "4a", 0, 0, 0], ["Mn", "4b", 0.5, 0, 0], ["Zr", "8f", 0, 0.14, 0.3967], ["Zr", "16g", 0.1103, 0.0677, 0.6111], ["I", "8d", 0.2471, 0, 0], ["I", "8e", 0.25, 0.3459, 0.25], ["I", "8f", 0, 0.1606, 0.7603], ["I", "16g", 0.1253, 0.0886, 0.2484], ["I", "16g", 0.1257, 0.2456, 0.5052]], "relaxed_in": "r²SCAN+rVV10", "starting_structure": "a measured one from the Crystallography Open Database"}, "values": {"magnetic_order": "none", "kind_of_order_is_decided_in_this_method": true, "net_moment_μB_per_formula_unit": 0.0}, "ground_state": {"method": "r²SCAN+rVV10", "program": "dft", "energy_above_hull_meV_per_atom": 0}, "notes_on_the_results": {"notes": ["No lower state came from starting with parallel or opposed spins."]}}